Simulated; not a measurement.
{"formula": "Ba2AgNi3F12", "space_group": "C2/m", "property": "band gap and magnetic moments under pressure", "method": {"name": "r²SCAN+U (U = 2.4 eV on Ni), from cells of slightly less and more volume with the shape and atoms relaxed, at 0 K", "program": "dft", "known_error": "In our tests of r²SCAN on nine mostly stiff crystals without moments, the gap's dE/d ln V was on average 1.0 eV from the measured one and its dE/dP 7 meV per GPa, though a soft crystal's error per GPa can be many times that, and those tests say nothing of a magnet's slopes."}, "notes": ["The remaining notes are on the crystal's structure and ground state.", "r²SCAN+U can choose the wrong magnetic order, or give one to a crystal that really has none."], "caution": "Some of these results are doubtful; see the notes after them.", "values": {"gap_slope_with_pressure_meV_per_GPa": -136, "gap_slope_with_log_volume_eV": 6.36, "least_direct_gap_slope_with_log_volume_eV": null, "log_moment_slope_with_log_volume": 0.04, "hydrostatic_bulk_modulus_GPa": 46.8}, "structure": {"cell": {"a": 11.837, "b": 7.143, "c": 7.249, "beta": 123.72}, "sites": [["Ag", "2a", 0, 0, 0], ["Ba", "4i", 0.3947, 0, 0.6452], ["Ni", "2c", 0, 0, 0.5], ["Ni", "4e", 0.25, 0.25, 0], ["F", "4i", 0.1577, 0, 0.4895], ["F", "4i", 0.325, 0, 0.0119], ["F", "8j", 0.0694, 0.2172, 0.7187], ["F", "8j", 0.16, 0.1962, 0.1663]], "relaxed_in": "r²SCAN+U (U = 2.4 eV on Ni)", "starting_structure": "a calculated one from the Alexandria database"}, "ground_state": {"method": "r²SCAN+U", "program": "dft", "energy_above_hull_meV_per_atom": 79, "band_gap_eV": 0.73, "magnetic_order": "ferrimagnetic"}, "notes_on_the_results": {"notes": ["With 2% less and more volume (steps of 0.02 in ln V), and the shape and atoms relaxed, in the same magnetic order, the pressure changes by +0.98 and −0.90 GPa, which is a bulk modulus of 46.8 GPa. Each 1% of volume changes a by −0.03%, b by 0.23% and c by 0.69%, and the angles too.", "The r²SCAN+U gap changes by −138 meV when squeezed and by +116 meV when stretched, so dE/d ln V is 6.36 eV and dE/dP is −135.8 meV per GPa.", "The least direct gap changes by −119 meV when squeezed and by +94 meV when stretched. Those make no single slope. The squeezed side alone gives a dE/d ln V of 5.96 eV and the stretched side 4.70, and neither counts as a result.", "The integral of the spin density's size, which is 0.38 μB per atom, changes by −0.08% when squeezed and by +0.06% when stretched, so d ln m/d ln V is 0.04. The net moment doesn't change.", "Its elastic constants didn't settle whether the structure is mechanically stable, and these results are for it with its symmetry kept.", "The remaining notes are on the crystal's structure and ground state.", "The crystal's relaxation moved far from the starting structure.", "The crystal's relaxation began in space group R-3m with 18 atoms in the primitive cell, and didn't keep that symmetry.", "The crystal has moments on Ag, which has no U, and in our tests on such compounds the gap in r²SCAN+U was typically a third of HSE06's."]}, "run_times": {"this_property": ["r²SCAN+U relaxation in a fixed cell, 7 runs (18 atoms, 144 k-points, spin-polarised): from 31 s (5 steps) to 93 s (4 steps) on 16 vCPUs, summing to 6.1 min.", "r²SCAN+U single point with band energies, 3 runs (18 atoms, 144 k-points, bands at 50 k-points, spin-polarised): 18 to 24 s each on 16 vCPUs (AMD EPYC), summing to 62 s.", "Together these used 1.9 vCPU-hours."]}}